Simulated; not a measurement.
{"formula": "CdGeO3", "space_group": "R-3", "property": "band gap under pressure", "method": {"name": "r²SCAN, from cells of slightly less and more volume with the shape and atoms relaxed, at 0 K", "program": "dft", "known_error": "In our tests of r²SCAN on nine mostly stiff crystals without moments, the gap's dE/d ln V was on average 1.0 eV from the measured one and its dE/dP 7 meV per GPa, though a soft crystal's error per GPa can be many times that."}, "notes": ["The remaining notes are on the crystal's structure and ground state.", "The measured crystal that matches it was made under high pressure, and may be only metastable at normal pressure.", "A real form can lie above another if it is made at high pressure or temperature. DFT can also misrank two forms, as r²SCAN puts rutile above anatase, and hcp Co above bcc.", "The gap of an oxide of Zn, Cd, In or tetravalent Sn in r²SCAN is often half the real one."], "caution": "The crystal's structure or ground state is in some doubt; see the notes after the results.", "structure": {"cell": {"a": 5.111, "c": 15.016}, "sites": [["Cd", "6c", 0, 0, 0.1336], ["Ge", "6c", 0, 0, 0.3405], ["O", "18f", 0.0103, 0.3933, 0.929]], "relaxed_in": "r²SCAN", "starting_structure": "a measured one from the Crystallography Open Database"}, "values": {"gap_slope_with_pressure_meV_per_GPa": 43.9, "gap_slope_with_log_volume_eV": -7.57, "least_direct_gap_slope_with_log_volume_eV": -7.5, "hydrostatic_bulk_modulus_GPa": 173}, "ground_state": {"method": "r²SCAN", "program": "dft", "energy_above_hull_meV_per_atom": 12, "band_gap_eV": 2.31, "magnetic_order": "none"}, "notes_on_the_results": {"notes": ["With 2% less and more volume (steps of 0.02 in ln V), and the shape and atoms relaxed, the pressure changes by +3.62 and −3.28 GPa, which is a bulk modulus of 173 GPa. Each 1% of volume changes a by 0.26% and c by 0.49%.", "The r²SCAN gap changes by +152 meV when squeezed and by −151 meV when stretched, so dE/d ln V is −7.57 eV and dE/dP is 43.9 meV per GPa.", "The least direct gap changes by +151 meV when squeezed and by −149 meV when stretched, so its dE/d ln V is −7.50 eV and its dE/dP is 43.5 meV per GPa.", "The remaining notes are on the crystal's structure and ground state.", "Another structure of this formula, one from the Materials Project in space group I4_1/a, lies 7 meV per atom below the crystal."]}, "run_times": {"this_property": ["r²SCAN relaxation in a fixed cell, 5 runs (10 atoms, 432 k-points): from 6 s (1 step) to 13 s (5 steps) on 16 vCPUs (AMD EPYC), summing to 52 s.", "r²SCAN single point with band energies, 3 runs (10 atoms, 98 k-points, bands at 52 k-points): 10 s each on 4 vCPUs (AMD EPYC), summing to 30 s.", "Together these used 16 vCPU-minutes."]}}